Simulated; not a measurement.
{"formula": "Pd14SnSb", "space_group": "P4/mmm", "property": "Bader charges", "method": {"name": "r²SCAN, with Bader's analysis of the density", "program": "our DFT code", "known_error": "In our tests on over 100 crystals, our DFT code's and VASP's mean charges of an element differed by 0.01 e in the median, and by about 0.3 e at most, in perchlorates, where our DFT code's match a calculation with all the electrons."}, "notes": ["Sites are numbered by element in the order of the structure's list, and are given only where an element's atoms differ by 0.05 e or more.", "A Bader charge is not an oxidation state: in a salt it's usually smaller, and in an alloy it also counts how the atoms share the space.", "Our own script averages the atoms' charges, and gives any maximum of the density on a bond between two like atoms of a non-metal or metalloid to those atoms.", "Electrons between the atoms, as in an electride, count as an atom's unless the density has a maximum there.", "The values leave out spin–orbit coupling."], "structure": {"cell": {"a": 5.705, "c": 7.611}, "sites": [["Pd", "1a", 0, 0, 0], ["Pd", "1c", 0.5, 0.5, 0], ["Pd", "2e", 0, 0.5, 0.5], ["Pd", "2f", 0, 0.5, 0], ["Pd", "8r", 0.2503, 0.2503, 0.2501], ["Sn", "1b", 0, 0, 0.5], ["Sb", "1d", 0.5, 0.5, 0.5]], "relaxed_in": "r²SCAN", "starting_structure": "a calculated one from the Alexandria database"}, "values": {"mean_charges_e": {"Pd": -0.12, "Sn": 0.92, "Sb": 0.73}, "charges_of_unlike_sites_e": {"Pd1": -0.05, "Pd2": -0.04, "Pd3": -0.19, "Pd4": -0.05, "Pd5": -0.14}, "mean_basin_volumes_Å3": {"Pd": 15.5, "Sn": 14.9, "Sb": 16.3}}, "ground_state": {"method": "r²SCAN", "program": "our DFT code", "energy_above_hull_meV_per_atom": 22, "magnetic_order": "none"}, "run_times": {"this_property": ["Our DFT code, r²SCAN single point with Bader charges (16 atoms, 864 k-points): 40 s on 16 vCPUs (Intel Xeon)."]}}